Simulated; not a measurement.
{"what": "the F 1s, Al 2p and O 1s XPS lines at a defect", "defect": "a vacancy of O", "passivant": "2 F", "place": "1.1 Å into the amorphous Al₂O₃ from interface 2, the N face, (000-1), of Al₀.₂₅Ga₀.₇₅N under Al₂O₃", "stack": "Al₂O₃ on Al₀.₂₅Ga₀.₇₅N(0001)", "model": "The clean cell has 285 atoms and is 11.5 × 11.5 Å in the plane. It repeats 13 Å of Al₀.₂₅Ga₀.₇₅N and 11 Å of amorphous Al₂O₃, with no vacuum. The cell is a periodic stack of 13 Å of Al₀.₂₅Ga₀.₇₅N(0001), at GaN's r²SCAN lattice in the plane, and 11 Å of amorphous Al₂O₃, of about 3.2 g/cm³. The alloy's Al atoms lie at random, while its band edges are those of an ordered crystal. The channel's two faces have 12 N–Al, 10 Ga–O, 4 Al–O, 3 N–H and 1 Ga–H bonds. The film has just enough oxygen to close every shell. The learned potentials NEP89 and PET-MAD melted the film and cooled it over about 110 ps, with restraints that kept the faces' chosen bonds, the layers and a small dipole, and hindered its crystallising. It was chosen from several such quenches for a clean gap and a weak field in the channel, in r²SCAN, as Al₂O₃ on GaN(0001), whose elements were then changed. r²SCAN made and undid 24 defects in it, to let it settle, and relaxed its atoms and its period. A real interface has many local structures, and this is only one model. The disorder of so small a cell leaves a built-in field of about 0.6 V/nm in the film, in HSE06, which shifts its levels with depth. The Al₂O₃ has partly ordered, following the crystal, with its O in five planes, so it is no true glass, though its band edges are taken as the glass's.", "method": "XPS binding energies by ΔSCF in VASP 6.6.1, with plane waves to 420 eV and PAW potentials, in the screened hybrid HSE06, the meta-GGA r²SCAN and the GGA PBEsol, each self-consistent. A binding energy is the total energy with one core electron taken from one atom, less the ground state's, with the atoms held. The valence electrons relax about the hole. The hole is spherical and has no spin, and the other core electrons are frozen, so there are no multiplets, spin–orbit splittings, satellites or widths. The structures were relaxed beforehand in our DFT code's HSE06. The runs have the one k-point (¼, ¼, ¼). The electron leaves the cell, and the hole's periodic images are removed by this study's own solution of Komsa and Pasquarello's model, with the layers' calculated optical permittivities. That leaves a lone hole at its nearest interface, with the thick layer on each side going on for ever, and with any layer of under 8.5 Å between them as it is. No layer has free carriers. The defect has the lowest form that a search found near its site, from starts that were built by rule or proposed by learned potentials. It's named as it was built, and its bonds show what it became. Only a few of the added and near atoms have a hole. Most near ones were picked for a bond to an added atom or for the largest change of their potential in our DFT code, so they aren't typical. Each charge has the spin that a search for lower electronic states found in our DFT code, and keeps it with the hole. Of the charges that stayed at the defect, those given are up to three that HSE06 has lowest as the Fermi level crosses the gap of Al₀.₂₅Ga₀.₇₅N, with the one at its top, and the neutral one of a bare O vacancy. None under −4 was tried, and those over +4 only for some impurities and added protons. The defect's own images are removed by that model too, with static permittivities, and its cell is lined up with the clean stack at the far atoms. The PAW files are Al_GW, F, Ga_d, H, N and O. VASP's warning from BRMIX comes once, as a charged cell's run starts from neutral atoms' densities, and is harmless there. Where mixing didn't settle, a run went on by direct minimisation, and any error from FEXCP is that first try's.", "known_errors": "Against measurements, this study's HSE06 values (r²SCAN's at metals) were off on average by 0.32 eV (28.4%) in 55 shifts of atoms at interfaces or defects (with the right sign in 50 of the 51 of 0.3 eV or more), 0.33 eV (12.1%) in 16 shifts between layers (with the right sign in 16 of the 16 of 0.3 eV or more) and 0.42 eV (42% of a typical shift of 1 eV) in 38 lines counted from another element's or from a metal's Fermi level. Our marks are 25% with nine right signs in ten for each of the first two groups, and 0.5 eV for the third. By those, the first misses. Without GeO₂'s values, whose miss led us to change Ge's PAW file, the first group was 0.29 eV (26.6%) off, and the first misses. 49 more measured values have no calculated one. A measured peak's assignment to a bonding is itself often inferred, and some were measured on another shell, as Ga's and Ge's 3d. Of the shifts in the first two groups, O's 12 were 0.50 eV (32.1%) off. As a test of the frozen core, HSE06's shifts between gas molecules were set against all-electron ΔSCF in PySCF: F 1s was, on average over 9 shifts, 0.05 eV (3%) off, mostly too large; Al 2p was, on average over 2 shifts, 0.15 eV (12%) off; O 1s was, on average over 15 shifts, 0.02 eV (1%) off. In r²SCAN, a cell of twice the area moved six shifts in three clean stacks by up to 0.04 eV (4% of a shift of 1 eV), and a 4 × 4 mesh of k-points by up to 0.01. A shift between two layers includes this model's interface dipole. Its error can only be judged from the band offsets, which have the functional's own error too. In our DFT code's HSE06 its barrier for holes from Al₀.₂₅Ga₀.₇₅N into amorphous Al₂O₃, at its (0001) face, is 0.77 eV (77%) under the median of 2 laboratories' measurements. Over this study's defects the size checks average 0.02, 0.03 and 0.07 eV at charges 0, ±1 and ±2 (about 9, 3 and 6% of the initial-state changes), though far-reaching forms have none. At ±3 and ±4, where few have one, the correction for the defect's images averages 0.4 eV (25%). No higher charge has one, so those are the least sure. ", "conventions": "A shift is positive where the binding energy is higher, and counts from a layer's mean line in the clean stack: Al 2p from that of the Al₀.₂₅Ga₀.₇₅N and O 1s from that of the amorphous Al₂O₃. A mean line is that of the layer's regular inner atoms, with their mean initial state and the mean screening of up to three of them. A shift's initial-state part is that of the core's Kohn–Sham level in the ground state, and its final-state part is the rest, which comes from how the hole is screened. Each binding energy is calculated as a difference from the same line in a gas, and put on an absolute scale by the measured F 1s at 694.23 eV in HF (as given in Huang, J. Chem. Theory Comput., 20, 7990, 2024), Al 2p at 79.33 eV in Al(C₅H₇O₂)₃ (as given in Schaaf, Lawrence Berkeley Laboratory preprint LBL-4176, 1975, on an old scale that is probably about 0.2 eV low) and O 1s at 539.9 eV in H₂O (as given in Huang, J. Chem. Theory Comput., 20, 7990, 2024). A shift uses no measured value. The valence edge of Al₀.₂₅Ga₀.₇₅N is its bulk's, at the layer's middle in the clean stack, in each functional's own bands, and a crystal's includes spin–orbit coupling. Its distance from this cell's last filled level is our DFT code's, with r²SCAN's for PBEsol. A measurement from the Fermi level is higher by that level's height over the edge. An IAO charge is an atom's charge in our DFT code's intrinsic atomic orbitals, in HSE06, without the hole. Atoms keep their numbers in the clean stack. A depth counts from the plane that divides two layers, which an interface's own atoms can lie on either side of. Interface 1 is the Ga face, (0001), of Al₀.₂₅Ga₀.₇₅N under Al₂O₃. Interface 2 is the N face, (000-1), of Al₀.₂₅Ga₀.₇₅N under Al₂O₃. Added atoms follow the last. A change is an atom's binding energy with the defect, less its own in the clean stack. Places in Å count from the defect's centre, with z across the layers.", "mean_lines_of_the_clean_stack": [{"line": "Al 2p", "layer": "Al₀.₂₅Ga₀.₇₅N", "inner_atoms": 11, "of_which_a_hole_counts_in_the_mean": 1, "shift_eV": "the zero", "Al 2p binding energy from the valence edge of Al₀.₂₅Ga₀.₇₅N, eV": {"HSE06": 71.44, "r²SCAN": 71.99, "PBEsol": 72.3}, "standard_deviation_of_their_initial_state_shifts_in_PBEsol_eV": 0.08, "slope_of_the_layer's_initial_state_shifts_along_z_in_PBEsol_eV_per_nm": -0.04, "part of the line that is screening by the other layers, in the continuum model, eV": 0.04}, {"line": "Al 2p", "layer": "amorphous Al₂O₃", "inner_atoms": 27, "of_which_a_hole_counts_in_the_mean": 3, "shift_eV": {"HSE06": 1.28, "r²SCAN": 1.3, "PBEsol": 1.19}, "Al 2p binding energy from the valence edge of Al₀.₂₅Ga₀.₇₅N, eV": {"HSE06": 72.72, "r²SCAN": 73.29, "PBEsol": 73.49}, "standard_deviation_of_their_initial_state_shifts_in_PBEsol_eV": 0.39, "slope_of_the_layer's_initial_state_shifts_along_z_in_PBEsol_eV_per_nm": 0.51, "part of the line that is screening by the other layers, in the continuum model, eV": -0.08}, {"line": "O 1s", "layer": "amorphous Al₂O₃", "inner_atoms": 40, "of_which_a_hole_counts_in_the_mean": 3, "shift_eV": "the zero", "O 1s binding energy from the valence edge of Al₀.₂₅Ga₀.₇₅N, eV": {"HSE06": 528.96, "r²SCAN": 529.58, "PBEsol": 529.88}, "standard_deviation_of_their_initial_state_shifts_in_PBEsol_eV": 0.44, "slope_of_the_layer's_initial_state_shifts_along_z_in_PBEsol_eV_per_nm": 0.51, "part of the line that is screening by the other layers, in the continuum model, eV": -0.09}], "the_same_atoms_in_the_clean_stack": [{"atom": "Al208", "place": "0.7 Å into the amorphous Al₂O₃ from interface 2", "bonds_angstrom": {"O264": 1.758, "O187": 1.773, "O269": 1.824, "N14": 1.83}, "iao_charge": 1.27, "Al 2p shift, eV": {"HSE06": 1.02, "r²SCAN": 1.02, "PBEsol": 0.95}, "parts_of_PBEsol's_shift_eV": {"initial_state": 0.51, "final_state": 0.44}}, {"atom": "O270", "place": "1.1 Å into the amorphous Al₂O₃ from interface 2", "bonds_angstrom": {"Al280": 1.799, "Al222": 1.811, "Al183": 1.86}, "bond_angles_degrees": [114, 115, 126], "iao_charge": -0.87, "O 1s shift, eV": {"HSE06": 0.78, "r²SCAN": 0.76, "PBEsol": 0.72}, "parts_of_PBEsol's_shift_eV": {"initial_state": 0.84, "final_state": -0.12}}], "with_the_defect": [{"charge": "0", "net_spin_moment_mu_B": 0, "Fermi levels at which our DFT code's HSE06 has it lowest of the charges that stayed at the defect, in eV over the valence edge of Al₀.₂₅Ga₀.₇₅N where that layer comes nearest, in a gap of 3.71 eV": [0.0, 3.71], "place": "1.2 Å into the amorphous Al₂O₃ from interface 2", "new_bonds_angstrom": {"Al183–F286": 1.75, "Al183–F287": 2.01, "Al208–F287": 1.69, "Al251–F286": 1.83, "Al280–F286": 2.07}, "broken_bonds_angstrom": {"Al220–O282": 2.5}, "atoms_with_a_hole": [{"atom": "F286", "which": "added", "place": "1.1 Å into the amorphous Al₂O₃ from interface 2", "bonds_angstrom": {"Al183": 1.753, "Al251": 1.832, "Al280": 2.069}, "bond_angles_degrees": [103, 104, 153], "iao_charge": -0.46, "F 1s binding energy from the valence edge of Al₀.₂₅Ga₀.₇₅N, eV": {"HSE06": 684.73, "r²SCAN": 685.45, "PBEsol": 685.6}}, {"atom": "F287", "which": "added", "place": "1.4 Å into the amorphous Al₂O₃ from interface 2", "bonds_angstrom": {"Al208": 1.691, "Al183": 2.007}, "bond_angles_degrees": [142], "iao_charge": -0.5, "F 1s binding energy from the valence edge of Al₀.₂₅Ga₀.₇₅N, eV": {"HSE06": 684.39, "r²SCAN": 685.09, "PBEsol": 685.19}}, {"atom": "Al208", "which": "bonded to the added F", "place": "0.7 Å into the amorphous Al₂O₃ from interface 2", "bonds_angstrom": {"F287": 1.691, "O264": 1.737, "O269": 1.811, "N14": 1.824}, "iao_charge": 1.31, "Al 2p shift, eV": {"HSE06": 1.42, "r²SCAN": 1.4, "PBEsol": 1.3}, "parts_of_PBEsol's_shift_eV": {"initial_state": 0.79, "final_state": 0.51}, "change_eV": {"HSE06": 0.4, "r²SCAN": 0.38, "PBEsol": 0.35}, "parts_of_PBEsol's_change_eV": {"initial_state": 0.28, "final_state": 0.07}}, {"atom": "O270", "which": "3.1 Å from the defect's centre", "place": "1.2 Å into the amorphous Al₂O₃ from interface 2", "bonds_angstrom": {"Al222": 1.743, "Al280": 1.862, "Al183": 1.927}, "bond_angles_degrees": [105, 114, 134], "iao_charge": -0.89, "O 1s shift, eV": {"HSE06": 0.19, "r²SCAN": 0.17, "PBEsol": 0.18}, "parts_of_PBEsol's_shift_eV": {"initial_state": 0.28, "final_state": -0.1}, "change_eV": {"HSE06": -0.59, "r²SCAN": -0.59, "PBEsol": -0.54}, "parts_of_PBEsol's_change_eV": {"initial_state": -0.56, "final_state": 0.02}}], "near_atoms_angstrom": {"F287": [0.75, 0.65, -0.19], "F286": [-1.1, -0.56, 0.12], "Al183": [-1.14, 1.19, 0.2], "Al251": [-0.23, -2.17, -0.01], "O184": [-1.22, 1.19, -1.71], "Al208": [2.31, 0.72, 0.47], "N12": [-1.05, 1.23, 2.14], "O250": [-0.15, -1.91, -1.89], "N11": [-0.11, -1.91, 2.01], "O216": [-0.48, 2.89, -0.03], "O270": [-3.01, 0.75, 0.01], "Ga26": [-1.43, -0.61, 2.71], "N14": [2.11, 0.49, 2.26], "O198": [-1.99, -2.56, -0.16], "O264": [3.18, -0.67, -0.12], "Al280": [-3.09, -1.1, 0.19], "Al236": [-0.57, 2.76, -1.8], "O237": [1.98, 0.02, -2.76], "O269": [2.55, 2.48, 0.14], "Al259": [1.1, 3.49, 0.49], "N8": [-3.23, -1.08, 2.11]}, "PBEsol's initial-state changes of the near atoms' lines, with no hole, eV": {"Al183 2p": 0.26, "Al251 2p": 0.33, "O184 1s": 0.0, "Al208 2p": 0.28, "N12 1s": 0.06, "O250 1s": 0.15, "N11 1s": 0.17, "O216 1s": -0.08, "O270 1s": -0.56, "Ga26 2p": 0.0, "N14 1s": 0.22, "O198 1s": -0.5, "O264 1s": 0.0, "Al280 2p": 0.27, "Al236 2p": 0.06, "O237 1s": -0.34, "O269 1s": 0.13, "Al259 2p": 0.15, "N8 1s": -0.03}}], "agreement_of_the_functionals_on_the_changes": {"margin": 0.1, "all methods": {"on_each_atom's_sign": {"agree": 2, "disagree": 0}, "on_each_pair's_order": {"agree": 1, "disagree": 0}}, "r²SCAN against HSE06": {"on_each_atom's_sign": {"agree": 2, "disagree": 0}, "on_each_pair's_order": {"agree": 1, "disagree": 0}, "mean_difference": -0.01, "mean_absolute_difference_as_percent_of_the_mean_size": 2.0, "mean_absolute_difference_in_changes_between_atoms_as_percent_of_their_mean_size": 2.0}, "PBEsol against HSE06": {"on_each_atom's_sign": {"agree": 2, "disagree": 0}, "on_each_pair's_order": {"agree": 1, "disagree": 0}, "mean_difference": 0.0, "mean_absolute_difference_as_percent_of_the_mean_size": 10.1, "mean_absolute_difference_in_changes_between_atoms_as_percent_of_their_mean_size": 10.1}}, "median minutes for one hole on 32 CPUs, with each functional starting from the last one's orbitals": {"PBEsol": 5.2, "r²SCAN": 5.5, "HSE06": 41.2}, "run_times": ["single points of the ground state in VASP, in PBEsol, then r²SCAN, then HSE06, 2 runs (285 to 286 atoms): 2,915 to 4,135 s each on 32 vCPUs (AMD EPYC).", "single points with a core hole in VASP, in PBEsol, then r²SCAN, then HSE06, 13 runs (285 to 286 atoms): 2,008 to 20,908 s each on 32 vCPUs (AMD EPYC, Intel Xeon)."]}